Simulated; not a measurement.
{"formula": "Mo2RhPd", "space_group": "P4/mmm", "property": "relaxed structure and formation energy", "method": {"name": "r²SCAN", "program": "our DFT code", "known_error": "On alloys and other crystals with few anions or none in our tests, it missed measured formation enthalpies by 0.05 eV per atom and volumes by 1.5% on average. Its competing phases and elements may have used any of our builds. Put on one zero, their energies agreed within 0.13 meV per atom in nine of ten, but about one magnetic run in fifty ended in another state."}, "notes": ["A learned potential took the relaxation's first steps, and DFT finished it. No distortion of lower symmetry was looked for, except any that an order of spins or orbitals brings, so the crystal may be unstable against one.", "The hull is built from a list of measured and predicted phases of these elements, in the same method. Most of those were relaxed by a learned potential and then loosely by DFT, which in a few left the potential's cell as it was.", "In our tests the cohesive energies of 22 transition metals missed by 0.4 eV per atom on average, and a compound carries its elements' errors in proportion.", "The states at the Fermi level are averaged over about 0.1 eV.", "The formation energy is relative to bcc Mo, fcc Rh and fcc Pd (ferromagnetic in r²SCAN, unlike the real metal; the moments lower that metal by about 10 meV per Pd atom).", "Our list of phases has no other structure of this formula, so none was compared."], "structure": {"cell": {"a": 2.706, "c": 8.051}, "sites": [["Mo", "2g", 0, 0, 0.243], ["Rh", "1c", 0.5, 0.5, 0], ["Pd", "1d", 0.5, 0.5, 0.5]], "relaxed_in": "r²SCAN", "before_relaxation": {"source": "a calculated one from the Alexandria database", "space_group": "P4/mmm", "cell": {"a": 2.735, "c": 8.066}, "sites": [["Mo", "2g", 0, 0, 0.2434], ["Rh", "1c", 0.5, 0.5, 0], ["Pd", "1d", 0.5, 0.5, 0.5]]}}, "values": {"formation_energy_eV_per_atom": -0.065, "energy_above_hull_meV_per_atom": 61, "cohesive_energy_eV_per_atom": 5.27, "band_gap_eV": 0.0, "states_at_fermi_level_per_eV_per_atom": 0.74, "unenhanced_sommerfeld_coefficient_mJ_per_K2_per_mol_of_atoms": 1.74, "density_g_per_cm3": 11.3, "volume_Å3_per_atom": 14.74, "magnetic_order": "none", "dimensions_of_bonding": 3, "is_polar": false, "nearest_neighbours_Å": {"Mo–Mo": 2.71, "Pd–Pd": 2.71, "Rh–Rh": 2.71}, "neighbours": {"Mo": "4 Mo at 2.71 Å, 4 Rh at 2.74 Å and 4 Pd at 2.82 Å [cuboctahedron]", "Rh": "4 Rh at 2.71 Å and 8 Mo at 2.74 Å [cuboctahedron]", "Pd": "4 Pd at 2.71 Å and 8 Mo at 2.82 Å [cuboctahedron]"}, "lowest_mixture_of_other_formulas": [{"formula": "MoPd2", "space_group": "Immm", "share_of_atoms": 0.375, "formation_energy_eV_per_atom": -0.079, "structure_is_from": "the Materials Project"}, {"formula": "MoRh2", "space_group": "Pnma", "share_of_atoms": 0.375, "formation_energy_eV_per_atom": -0.256, "structure_is_from": "Alexandria"}, {"formula": "Mo", "share_of_atoms": 0.25}], "energy_above_that_mixture_meV_per_atom": 61}, "repeats": [{"of": "relaxation and ground state", "report": ["VASP relaxed Mo₂RhPd again in r²SCAN, from our DFT code's structure but with its own starting spins, with VASP's own PAW files and energies of the elements. Our DFT code's values are in brackets.", "It has space group P4/mmm, with a = 2.707 Å (2.706 Å), c = 8.052 Å (8.051 Å).", "Formation energy: −0.066 eV per atom (−0.065).", "Volume: 14.75 Å³ per atom (14.74).", "Gap: 0.00 eV (0.00)."], "run_times": {"this_calculation": ["The learned potential PET-OMat, finite-difference Hessian to precondition DFT's relaxation, 2 runs (4 atoms): 8 to 9 s each on 4 vCPUs (AMD EPYC)."]}}], "notes_on_the_results": {"notes": ["No lower state came from starting with parallel or opposed spins."]}, "run_times": {"relaxation_and_ground_state": ["The learned potential PET-MAD, first guess at the structure, which DFT may not use (4 atoms): 14 s on 4 vCPUs (AMD EPYC).", "Our DFT code, r²SCAN single point, 13 runs: from 5 s (4 atoms, 486 k-points, light settings) to 24 s (8 atoms, 400 k-points, spin-polarised, light settings) on 4 vCPUs (AMD EPYC), summing to 2.1 min.", "Our DFT code, r²SCAN relaxation (4 atoms, 588 k-points, 5 steps): 10 s on 4 vCPUs (AMD EPYC).", "Our DFT code, r²SCAN relaxation (4 atoms, 3,468 k-points, 4 steps): 9 s on 16 vCPUs (AMD EPYC).", "Our DFT code, r²SCAN single point with band energies (4 atoms, 726 k-points, bands at 333 k-points): 10 s on 4 vCPUs (AMD EPYC).", "Together these used 13 vCPU-minutes."]}}